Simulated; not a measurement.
{"formula": "La2S3", "space_group": "P2_1/m", "property": "refractive index and optical absorption", "method": {"name": "r²SCAN+rVV10 by independent particles, moved to HSE06's gap, without excitons, local fields, phonons or spin–orbit coupling", "program": "dft", "known_error": "In our tests on 54 crystals with direct gaps over 1.2 eV, it missed the refractive index measured below the gap by 3% on average, while Abbe numbers were about a quarter too high, and absorption near the edge was often only half the measured."}, "notes": ["r²SCAN+rVV10 misplaces the f levels of La, so the transitions from or to them are unreliable.", "The onsets share the error of HSE06's gap. In our tests on 150 semiconductors to which it gave 1 to 4 eV, HSE06 missed the measured gap by 0.3 eV on average, and was up to about 1 eV too narrow in ionic ones.", "The remaining notes are on the crystal's structure and ground state.", "The gap in r²SCAN+rVV10 is typically 20 to 30% too narrow, by our tests."], "structure": {"cell": {"a": 11.457, "b": 4.194, "c": 11.813, "beta": 107.46}, "sites": [["La", "2e", 0.0471, 0.25, 0.188], ["La", "2e", 0.1625, 0.25, 0.5834], ["La", "2e", 0.4335, 0.25, 0.3295], ["La", "2e", 0.6831, 0.25, 0.0075], ["S", "2e", 0.1109, 0.25, 0.9591], ["S", "2e", 0.4027, 0.25, 0.5638], ["S", "2e", 0.4756, 0.25, 0.109], ["S", "2e", 0.7444, 0.25, 0.7791], ["S", "2e", 0.8133, 0.25, 0.2535], ["S", "2e", 0.9171, 0.25, 0.5999]], "relaxed_in": "r²SCAN+rVV10", "starting_structure": "a calculated one from the Open Quantum Materials Database"}, "values": {"refractive_index_at_long_wavelengths": 2.45, "electronic_permittivity": 6.02, "refractive_index_at_589_nm": 2.62, "refractive_index_at_589_nm_by_polarisation": {"perpendicular to the bc plane": 2.6, "along b": 2.61, "along c": 2.63}, "birefringence_at_long_wavelengths": 0.031, "birefringence_at_589_nm": 0.035, "abbe_number": null, "onset_of_direct_absorption_at_1_per_μm_eV": 2.77, "onset_above_band_gap_eV": 0.77, "onset_of_direct_absorption_at_10_per_μm_eV": 3.6, "direct_absorption_at_589_nm_per_μm": 0, "efficiency_of_an_ideal_solar_cell_0.5_μm_thick_by_direct_absorption_percent": 6.7}, "measured": ["Measured on La2S3 (γ, Th3P4-defect structure, I-43d): electronic permittivity 7.", "Measured on La2S3 (phase not stated): refractive index 2.85 (at 589 nm).", "Measured on La2S3 (phase not stated): refractive index 2.85 (at 589 nm, only one index listed).", "Measured on La2S3 (γ, Th3P4-defect structure, I-43d): refractive index 2.8 (at 550 nm)."], "ground_state": {"method": "r²SCAN+rVV10", "program": "dft", "energy_above_hull_meV_per_atom": 53, "magnetic_order": "none"}, "notes_on_the_results": {"notes": ["Every transition is moved up by 0.48 eV, which makes the least direct gap 2.01 eV, as in HSE06. That is also its band gap.", "The transition across r²SCAN+rVV10's least direct gap, at Γ, is forbidden or nearly so: its Kane energy 2|p|²/m is under 0.01 eV. The first transition at that point whose mean Kane energy is 1 eV or more lies 1.79 eV higher.", "Direct absorption that is under 1 per μm, but can still matter in a thick piece, begins at the least direct gap of 2.01 eV.", "Some polarisation reaches 1 per μm at 2.65 eV, and at 3.00 eV all of them do, a spread of 0.35 eV. The first polarisation lies at 16° from c and the last at 34° from c, 18° apart.", "Up to 9 eV, the mean ε₂, smoothed by 0.1 eV, has a peak of 8.3 at 6.5 eV.", "The mean index rises by 0.1569 from 656 to 486 nm, for an Abbe number of 10.3, which doesn't count, since the crystal absorbs at or near those wavelengths.", "Sunlight (AM1.5G) offers 14.4 mA/cm² above the band gap of 2.01 eV, of which a film 500 nm thick on a mirror, with no reflection at its front, absorbs 4.4. With only the radiative loss of a perfect absorber with that gap, a film's efficiency would be 6.7%.", "The remaining notes are on the crystal's structure and ground state.", "The crystal lies 53 meV per atom above another structure of this formula, a measured one (COD 1527122) in space group Pnma."]}, "run_times": {"this_property": ["HSE06 single point with band energies (20 atoms, 18 k-points, bands at 3 k-points): 37 s on 16 vCPUs (Intel Xeon).", "r²SCAN+rVV10 single point with independent-particle optics (20 atoms, 36 k-points, 273 bands, k·p interpolation between the k-points): 2.2 min on 16 vCPUs (Intel Xeon).", "r²SCAN+rVV10 single point with independent-particle optics (20 atoms, 36 k-points, 1 k-point for the optics, 132 empty bands): 31 s on 16 vCPUs (Intel Xeon).", "Together these used 53 vCPU-minutes."]}}